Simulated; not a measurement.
{"formula": "Ce6NbO12", "space_group": "R-3", "property": "Bader charges", "method": {"name": "r²SCAN+U (U = 1 eV on Ce), with Bader's analysis of the density", "program": "our DFT code", "known_error": "In our tests on over 100 crystals, our DFT code's and VASP's mean charges of an element differed by 0.01 e in the median, and by about 0.3 e at most, in perchlorates, where our DFT code's match a calculation with all the electrons."}, "notes": ["A Bader charge is not an oxidation state: in a salt it's usually smaller, and in an alloy it also counts how the atoms share the space.", "Our own script averages the atoms' charges, and gives any maximum of the density on a bond between two like atoms of a non-metal or metalloid to those atoms.", "Electrons between the atoms, as in an electride, count as an atom's unless the density has a maximum there.", "The remaining notes are on the crystal's structure and ground state.", "r²SCAN+U can choose the wrong magnetic order, or give one to a crystal that really has none."], "caution": "The crystal's structure or ground state is in some doubt; see the notes after the results.", "structure": {"cell": {"a": 10.164, "c": 9.72}, "sites": [["Ce", "18f", 0.0485, 0.2569, 0.6524], ["Nb", "3a", 0, 0, 0], ["O", "18f", 0.0357, 0.2251, 0.402], ["O", "18f", 0.0398, 0.1862, 0.8919]], "relaxed_in": "r²SCAN+U (U = 1 eV on Ce)", "starting_structure": "a calculated one from the Alexandria database"}, "values": {"mean_charges_e": {"Ce": 2.19, "Nb": 2.86, "O": -1.33}, "mean_basin_volumes_Å3": {"Ce": 17.5, "Nb": 9.3, "O": 14.6}}, "ground_state": {"method": "r²SCAN+U", "program": "our DFT code", "energy_above_hull_meV_per_atom": 0, "magnetic_order": "ferromagnetic", "kind_of_order_is_decided_in_this_method": false}, "notes_on_the_results": {"notes": ["The remaining notes are on the crystal's structure and ground state.", "One compound that might be among its lowest competing phases, Ce₁₆O₂₇ (from the Materials Project, space group P1, with 86 atoms in its primitive cell), went uncalculated, so the energy above the hull may be too low.", "The magnetic order is undecided, since the lowest states are too close to rank with confidence.", "The ground state's Fermi level lies less than 0.1 eV below a gap of about 1.2 eV, with 1 hole between them for every 19 atoms.", "The crystal comes out as a metal with its U, which suits insulators: a U favours moments, and an order of charges or orbitals that would open a gap can be missed."]}, "run_times": {"this_property": ["Our DFT code, r²SCAN+U single point with Bader charges (19 atoms, 432 k-points, spin-polarised): 78 s on 16 vCPUs (AMD EPYC)."]}}